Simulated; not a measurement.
{"formula": "TlAlF4", "space_group": "C2/c", "property": "refractive index and optical absorption", "method": {"name": "r²SCAN by independent particles, moved to HSE06's gap, without excitons, local fields, phonons or spin–orbit coupling", "program": "dft", "known_error": "In our tests on 54 crystals with direct gaps over 1.2 eV, it missed the refractive index measured below the gap by 3% on average, while Abbe numbers were about a quarter too high, and absorption near the edge was often only half the measured."}, "notes": ["If p, d or f levels of Tl form a band edge, spin–orbit coupling mixes them, which can shrink the spread between polarisations.", "The onsets share the error of HSE06's gap. In our tests on ten halides of Tl or Pb, HSE06 without spin–orbit coupling missed the measured gap by 0.3 eV on average, either way.", "In our tests on five halides of Tl or Pb, HSE06's gap with the coupling was 0.4 to 1.0 eV narrower than the measured one.", "Coordinates of k are in the reciprocal axes of the conventional cell.", "The remaining notes are on the crystal's structure and ground state.", "Without spin–orbit coupling, the gap in r²SCAN of a halide of Tl or Pb is typically about 10% too narrow.", "With spin–orbit coupling a gap in r²SCAN is usually too narrow, so it needn't be nearer the real one than the gap without."], "caution": "Some of these results are doubtful; see the notes after them.", "structure": {"cell": {"a": 13.588, "b": 5.071, "c": 5.097, "beta": 111.46}, "sites": [["Tl", "4e", 0, 0.2383, 0.25], ["Al", "4c", 0.25, 0.25, 0], ["F", "8f", 0.1126, 0.3133, 0.8568], ["F", "8f", 0.2291, 0.0375, 0.2662]], "relaxed_in": "r²SCAN", "starting_structure": "a calculated one from the Materials Project"}, "values": {"refractive_index_at_long_wavelengths": 1.69, "electronic_permittivity": 2.86, "refractive_index_at_589_nm": 1.72, "refractive_index_at_589_nm_by_polarisation": {"perpendicular to the bc plane": 1.67, "along b": 1.74, "along c": 1.75}, "birefringence_at_long_wavelengths": 0.069, "birefringence_at_589_nm": 0.082, "abbe_number": 35, "onset_of_direct_absorption_at_1_per_μm_eV": 5.6, "onset_above_band_gap_eV": 0.1, "onset_of_direct_absorption_at_10_per_μm_eV": 5.63, "direct_absorption_at_589_nm_per_μm": 0, "efficiency_of_an_ideal_solar_cell_0.5_μm_thick_by_direct_absorption_percent": 0.0}, "ground_state": {"method": "r²SCAN", "program": "dft", "energy_above_hull_meV_per_atom": 0, "magnetic_order": "none"}, "notes_on_the_results": {"notes": ["Every transition is moved up by 0.65 eV, which makes the least direct gap 5.60 eV, as in HSE06. The band gap in HSE06 is 5.50 eV, and without phonons nothing is absorbed between the two.", "The transition across r²SCAN's least direct gap, at a point near k = (0.43, 0.51, −0.43), is allowed: its Kane energy 2|p|²/m is 2.40 eV, as a mean over polarisations. Another strong transition lies only 0.13 eV higher, and isn't counted.", "Some polarisation reaches 1 per μm at 5.60 eV, and at 6.80 eV all of them do, a spread of 1.20 eV. The first polarisation lies along c and the last perpendicular to the bc plane, 89° apart.", "Up to 13 eV, the mean ε₂, smoothed, has peaks of 3.2 at 6.7 eV and 5.8 at 8.3 eV.", "Spin–orbit coupling, which is left out, narrows the least direct gap by 0.23 eV, and may move the onsets by as much."]}, "run_times": {"this_property": ["HSE06 single point with band energies (12 atoms, 32 k-points, bands at 5 k-points): 13 s on 16 vCPUs (AMD EPYC).", "r²SCAN single point with independent-particle optics, 2 runs (12 atoms, 120 k-points): 11 s (1 k-point for the optics, 23 empty bands) and 5.3 min (36 empty bands) on 4 vCPUs (AMD EPYC).", "Together these used 25 vCPU-minutes."]}}